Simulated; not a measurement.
{"material": "monolayer BiOBr on TaSe₂", "family": "contacts to monolayer semiconductors", "design": {"channel": "BiOBr", "contact": "TaSe2", "face": null}, "system": "monolayer BiOBr on TaSe₂", "channel": "BiOBr", "contact": "TaSe₂", "contact_structure": "2H", "contact_face": "(0001)", "method": "One unstrained sheet on a slab of the contact, relaxed in r²SCAN+rVV10 by our DFT code, with 0.1 eV of Gaussian smearing, from a structure that the learned potential PET-MAD had chosen and relaxed. The Fermi level and the electrostatic potential are from r²SCAN+rVV10 single points in our DFT code. The work of separation is from r²SCAN+rVV10 single points on the whole and its two parts, in our DFT code. The free sheet's HSE06 band edges, from our DFT code, with spin–orbit shifts from HSE06 runs with and without the coupling in our DFT code, are placed by the electrostatic potential at the sheet's innermost atoms. The values are the cells' weighted mean. The contact's top face has distorted and its underside hasn't, so the change in the vacuum level is counted from that top face, with the sheet removed and the contact's atoms left in place. That face's work function is from a single point on each bare slab, in r²SCAN+rVV10 in our DFT code, and wasn't checked against experiment. The check against measurements used spin–orbit shifts from r²SCAN+rVV10 in VASP, and wasn't repeated with the shifts that are used here.", "check_against_measurements": {"summary": "Against published spectra of 18 monolayers on clean conductors (such as those of Bruix et al.), hole barriers were 0.20 eV off (root mean square, and 0.64 at worst), and the change from one channel to another 0.13 eV off, while three monolayer transistors' electron barriers (Xing et al. and Liu et al.) were 0.16 to 0.63 eV under the calculated ones. The change from one contact to another is much less sure: in those spectra it was 0.23 eV off, no better than predicting no change (0.20), and in devices, mostly of thicker flakes that were calculated as one sheet, it was 0.34 eV off against 0.42, a gain that rests on one laboratory's series, with only 5 of 14 large calculated changes measured at half their size or more. One more measured contact gave no result, as its relaxation didn't settle. A later comparison, with one spectrum each of MoSSe, WSSe, PtTe₂, phosphorene, arsenene and PbI₂ (such as that of Sakano et al.), was worse: their hole barriers were 0.38 eV off (0.73 for phosphorene), and a change of channel 0.41 eV, against 0.73 for predicting none. Beyond those, only the dichalcogenides of Mo and W, PtSe₂, InSe and GaSe were compared. The other properties, the metallic compounds and most of the other contacts weren't.", "properties": {"electron barrier": {"bar": "missed, with an error of 0.23 eV in a change of contact in spectra, against 0.20 for predicting no change, though it met the bar in devices and, over all the spectra, for a change of channel", "least_change_taken_as_resolved": "0.45 eV"}, "hole barrier": {"bar": "missed, with an error of 0.23 eV in a change of contact in spectra, against 0.20 for predicting no change, though it met the bar in devices and, over all the spectra, for a change of channel", "least_change_taken_as_resolved": "0.45 eV"}}, "failed": {"a barrier's change between two contacts, against spectra": "an error in a change of 0.23 eV, against a bar of 0.40 and 0.20 for predicting no change, though it beat that against devices"}}, "limits": "This is an ideal, clean and static contact to an undoped sheet, unlike a metal that is evaporated straight onto one. The free sheet's edges are moved rigidly, which leaves out the contact's screening of the gap and the mixing of their states. Barriers read from transistors can be far lower. Only pure Fe, Co and Ni have spin, and no charge density wave is looked for, though a contact's free top layer can relax into one. The sheet can shift one thin slab's work function by up to about 0.3 eV.", "definitions": "The electron barrier is the sheet's conduction edge less the Fermi level, and the hole barrier the Fermi level less its valence edge. The spacing is between the two facing planes of atoms. The work of separation parts the two without letting either relax.", "free_sheet": {"structure": "matlockite type", "lattice_A": [3.898, 3.898], "ionisation_energy_eV": 7.879, "electron_affinity_eV": 4.886}, "values": {"electron_barrier_eV": 0.615, "hole_barrier_eV": 2.379, "work_function_of_slab_underside_eV": 5.602, "work_function_of_bare_top_face_eV": 5.579, "vacuum_level_change_on_adding_sheet_eV": -0.056, "rigid_work_of_separation_J_per_m2": 0.228, "spacing_between_outer_planes_A": 3.408}, "cells": [{"contact_thickness": "2 layers", "contact_strains": [0.0102, -0.0279], "area_A2": 151.98, "weight": 0.422, "values": {"electron_barrier_eV": 0.584, "hole_barrier_eV": 2.409, "work_function_of_slab_underside_eV": 5.573, "work_function_of_bare_top_face_eV": 5.551, "vacuum_level_change_on_adding_sheet_eV": -0.058, "rigid_work_of_separation_J_per_m2": 0.23, "spacing_between_outer_planes_A": 3.407}, "largest_force_eV_per_A": 0.035, "structure_from_learned_potential": {"cell_A": [[3.898, 11.695, 0.0], [-11.695, 3.898, 0.0], [0.0, 0.0, 33.123]], "symbols": ["Bi", "Br", "Bi", "O", "O", "Br", "Bi", "Br", "Bi", "O", "O", "Br", "Bi", "Br", "Bi", "O", "O", "Br", "Bi", "Br", "Bi", "O", "O", "Br", "Bi", "Br", "Bi", "O", "O", "Br", "Bi", "Br", "Bi", "O", "O", "Br", "Bi", "Br", "Bi", "O", "O", "Br", "Bi", "Br", "Bi", "O", "O", "Br", "Bi", "Br", "Bi", "O", "O", "Br", "Bi", "Br", "Bi", "O", "O", "Br", "Se", "Se", "Se", "Se", "Se", "Se", "Se", "Se", "Se", "Se", "Se", "Se", "Se", "Se", "Se", "Ta", "Ta", "Ta", "Ta", "Ta", "Ta", "Ta", "Ta", "Ta", "Ta", "Ta", "Ta", "Ta", "Ta", "Ta", "Se", "Se", "Se", "Se", "Se", "Se", "Se", "Se", "Se", "Se", "Se", "Se", "Se", "Se", "Se", "Se", "Se", "Se", "Se", "Se", "Se", "Se", "Se", "Se", "Se", "Se", "Se", "Se", "Se", "Se", "Ta", "Ta", "Ta", "Ta", "Ta", "Ta", "Ta", "Ta", "Ta", "Ta", "Ta", "Ta", "Ta", "Ta", "Ta", "Se", "Se", "Se", "Se", "Se", "Se", "Se", "Se", "Se", "Se", "Se", "Se", "Se", "Se", "Se"], "positions_A": [[-9.677, 13.467, 24.514], [-7.728, 15.415, 26.123], [-7.731, 15.414, 22.01], [-9.677, 15.415, 23.258], [-7.729, 13.464, 23.26], [-9.663, 13.469, 20.382], [-9.676, 17.366, 24.511], [-7.73, 19.314, 26.122], [-7.728, 19.31, 22.008], [-9.677, 19.314, 23.254], [-7.727, 17.366, 23.26], [-9.653, 17.369, 20.387], [-9.676, 21.263, 24.508], [-7.731, 23.213, 26.121], [-7.727, 23.207, 22.005], [-9.677, 23.213, 23.25], [-7.726, 21.267, 23.257], [-9.655, 21.279, 20.387], [-5.777, 13.465, 24.51], [-3.827, 15.413, 26.118], [-3.831, 15.416, 22.004], [-5.778, 15.415, 23.258], [-3.829, 13.465, 23.249], [-5.804, 13.456, 20.397], [-5.777, 17.363, 24.513], [-3.827, 19.312, 26.12], [-3.833, 19.315, 22.006], [-5.778, 19.314, 23.258], [-3.83, 17.362, 23.252], [-5.8, 17.37, 20.391], [-5.777, 21.263, 24.514], [-3.827, 23.21, 26.121], [-3.834, 23.214, 22.008], [-5.778, 23.212, 23.258], [-3.831, 21.26, 23.256], [-5.783, 21.272, 20.382], [-1.878, 9.566, 24.506], [0.066, 11.517, 26.119], [0.068, 11.513, 22.003], [-1.88, 11.517, 23.248], [0.071, 9.571, 23.253], [-1.869, 9.587, 20.382], [-1.878, 13.466, 24.506], [0.067, 15.415, 26.117], [0.067, 15.412, 22.002], [-1.88, 15.414, 23.247], [0.07, 13.468, 23.25], [-1.879, 13.469, 20.376], [-1.878, 17.365, 24.506], [0.069, 19.313, 26.115], [0.067, 19.312, 22.002], [-1.879, 19.311, 23.249], [0.07, 17.364, 23.247], [-1.885, 17.344, 20.378], [-1.879, 21.263, 24.507], [0.07, 23.21, 26.116], [0.068, 23.212, 22.003], [-1.879, 23.21, 23.254], [0.07, 21.262, 23.247], [-1.896, 21.238, 20.39], [0.633, 10.046, 16.89], [0.382, 6.666, 16.903], [0.13, 3.286, 16.914], [-0.122, -0.097, 16.916], [-2.21, 11.86, 16.868], [-2.477, 8.477, 16.87], [-2.746, 5.102, 16.872], [-3.009, 1.728, 16.88], [-5.046, 13.684, 16.856], [-5.311, 10.314, 16.855], [-5.577, 6.938, 16.859], [-5.843, 3.552, 16.865], [-8.174, 12.114, 16.905], [-8.429, 8.734, 16.885], [-8.686, 5.359, 16.868], [-1.342, 10.107, 15.207], [-1.591, 6.726, 15.215], [-1.843, 3.35, 15.227], [1.798, 11.67, 15.237], [-4.18, 11.938, 15.186], [-4.448, 8.562, 15.189], [-4.721, 5.182, 15.194], [-4.985, 1.797, 15.2], [-7.064, 13.753, 15.23], [-7.318, 10.375, 15.217], [-7.567, 6.995, 15.202], [-7.818, 3.619, 15.191], [1.532, 8.294, 15.242], [1.262, 4.916, 15.242], [-10.702, 5.437, 15.239], [0.664, 10.037, 13.561], [0.403, 6.661, 13.562], [0.139, 3.284, 13.561], [-0.127, -0.093, 13.559], [-2.197, 11.855, 13.523], [-2.457, 8.472, 13.531], [-2.718, 5.093, 13.543], [-2.977, 1.717, 13.555], [-5.08, 13.684, 13.534], [-5.335, 10.306, 13.526], [-5.587, 6.927, 13.522], [-5.84, 3.544, 13.52], [-8.19, 12.124, 13.554], [-8.456, 8.745, 13.548], [-8.719, 5.367, 13.541], [-0.346, 8.49, 10.341], [-0.606, 5.111, 10.341], [-0.866, 1.733, 10.341], [2.772, 10.049, 10.341], [-3.205, 10.309, 10.341], [-3.465, 6.931, 10.341], [-3.725, 3.552, 10.341], [-0.087, 11.869, 10.341], [-6.064, 12.129, 10.341], [-6.324, 8.75, 10.341], [-6.584, 5.371, 10.341], [-2.946, 13.688, 10.341], [-9.183, 10.569, 10.341], [-9.443, 7.19, 10.341], [-9.703, 3.812, 10.341], [-1.213, 10.223, 8.678], [-1.473, 6.844, 8.678], [-1.733, 3.465, 8.678], [1.906, 11.782, 8.678], [-4.072, 12.042, 8.678], [-4.332, 8.663, 8.678], [-4.592, 5.285, 8.678], [-4.851, 1.906, 8.678], [-6.931, 13.861, 8.678], [-7.19, 10.482, 8.678], [-7.45, 7.104, 8.678], [-7.71, 3.725, 8.678], [1.646, 8.403, 8.678], [1.386, 5.025, 8.678], [-10.569, 5.544, 8.678], [-0.346, 8.49, 7.0], [-0.606, 5.111, 7.0], [-0.866, 1.733, 7.0], [2.772, 10.049, 7.0], [-3.205, 10.309, 7.0], [-3.465, 6.931, 7.0], [-3.725, 3.552, 7.0], [-0.087, 11.869, 7.0], [-6.064, 12.129, 7.0], [-6.324, 8.75, 7.0], [-6.584, 5.371, 7.0], [-2.946, 13.688, 7.0], [-9.183, 10.569, 7.0], [-9.443, 7.19, 7.0], [-9.703, 3.812, 7.0]]}, "structure_after_dft": {"cell_A": [[3.898, 11.695, 0.0], [-11.695, 3.898, 0.0], [0.0, 0.0, 33.123]], "symbols": ["Bi", "Br", "Bi", "O", "O", "Br", "Bi", "Br", "Bi", "O", "O", "Br", "Bi", "Br", "Bi", "O", "O", "Br", "Bi", "Br", "Bi", "O", "O", "Br", "Bi", "Br", "Bi", "O", "O", "Br", "Bi", "Br", "Bi", "O", "O", "Br", "Bi", "Br", "Bi", "O", "O", "Br", "Bi", "Br", "Bi", "O", "O", "Br", "Bi", "Br", "Bi", "O", "O", "Br", "Bi", "Br", "Bi", "O", "O", "Br", "Se", "Se", "Se", "Se", "Se", "Se", "Se", "Se", "Se", "Se", "Se", "Se", "Se", "Se", "Se", "Ta", "Ta", "Ta", "Ta", "Ta", "Ta", "Ta", "Ta", "Ta", "Ta", "Ta", "Ta", "Ta", "Ta", "Ta", "Se", "Se", "Se", "Se", "Se", "Se", "Se", "Se", "Se", "Se", "Se", "Se", "Se", "Se", "Se", "Se", "Se", "Se", "Se", "Se", "Se", "Se", "Se", "Se", "Se", "Se", "Se", "Se", "Se", "Se", "Ta", "Ta", "Ta", "Ta", "Ta", "Ta", "Ta", "Ta", "Ta", "Ta", "Ta", "Ta", "Ta", "Ta", "Ta", "Se", "Se", "Se", "Se", "Se", "Se", "Se", "Se", "Se", "Se", "Se", "Se", "Se", "Se", "Se"], "positions_A": [[-9.675, 13.468, 24.403], [-7.724, 15.416, 25.994], [-7.726, 15.418, 21.898], [-9.674, 15.417, 23.152], [-7.727, 13.464, 23.154], [-9.657, 13.465, 20.31], [-9.674, 17.367, 24.401], [-7.728, 19.318, 25.993], [-7.723, 19.312, 21.897], [-9.675, 19.317, 23.15], [-7.725, 17.367, 23.155], [-9.647, 17.373, 20.32], [-9.673, 21.264, 24.399], [-7.729, 23.217, 25.992], [-7.722, 23.208, 21.896], [-9.675, 23.217, 23.146], [-7.723, 21.269, 23.152], [-9.648, 21.287, 20.322], [-5.776, 13.468, 24.4], [-3.823, 15.414, 25.99], [-3.825, 15.42, 21.897], [-5.776, 15.416, 23.152], [-3.826, 13.466, 23.145], [-5.803, 13.454, 20.324], [-5.776, 17.365, 24.402], [-3.822, 19.311, 25.992], [-3.828, 19.321, 21.896], [-5.776, 19.315, 23.153], [-3.827, 17.362, 23.147], [-5.8, 17.366, 20.32], [-5.776, 21.264, 24.403], [-3.823, 23.211, 25.993], [-3.829, 23.219, 21.897], [-5.776, 23.214, 23.153], [-3.828, 21.259, 23.151], [-5.778, 21.264, 20.309], [-1.876, 9.567, 24.398], [0.068, 11.522, 25.991], [0.072, 11.514, 21.896], [-1.878, 11.52, 23.144], [0.073, 9.574, 23.148], [-1.866, 9.596, 20.31], [-1.877, 13.467, 24.399], [0.07, 15.419, 25.988], [0.07, 15.414, 21.896], [-1.877, 15.416, 23.143], [0.072, 13.47, 23.145], [-1.876, 13.474, 20.303], [-1.878, 17.368, 24.398], [0.072, 19.316, 25.987], [0.071, 19.315, 21.896], [-1.876, 19.312, 23.144], [0.071, 17.367, 23.143], [-1.886, 17.348, 20.3], [-1.878, 21.266, 24.399], [0.073, 23.212, 25.988], [0.073, 23.215, 21.897], [-1.877, 23.211, 23.149], [0.072, 21.264, 23.143], [-1.896, 21.24, 20.318], [0.742, 10.082, 16.902], [0.551, 6.727, 16.935], [0.29, 3.292, 16.952], [0.037, -0.061, 16.974], [-2.067, 11.901, 16.902], [-2.311, 8.468, 16.878], [-2.644, 5.124, 16.891], [-2.852, 1.749, 16.849], [-4.899, 13.72, 16.862], [-5.171, 10.354, 16.886], [-5.412, 7.0, 16.864], [-5.702, 3.572, 16.925], [-8.017, 12.155, 16.978], [-8.281, 8.752, 16.87], [-8.542, 5.375, 16.932], [-1.28, 10.166, 15.219], [-1.396, 6.652, 15.231], [-1.64, 3.445, 15.244], [2.01, 11.635, 15.257], [-4.035, 11.972, 15.201], [-4.262, 8.675, 15.197], [-4.672, 5.172, 15.209], [-4.851, 1.853, 15.212], [-6.95, 13.793, 15.254], [-7.191, 10.442, 15.242], [-7.42, 6.926, 15.224], [-7.652, 3.683, 15.208], [1.771, 8.382, 15.268], [1.328, 4.948, 15.263], [-10.518, 5.439, 15.26], [0.778, 10.072, 13.597], [0.58, 6.726, 13.586], [0.304, 3.293, 13.578], [0.035, -0.056, 13.561], [-2.055, 11.898, 13.526], [-2.289, 8.466, 13.554], [-2.616, 5.119, 13.561], [-2.82, 1.742, 13.619], [-4.936, 13.723, 13.573], [-5.204, 10.35, 13.537], [-5.428, 6.988, 13.558], [-5.703, 3.567, 13.503], [-8.032, 12.167, 13.549], [-8.302, 8.767, 13.626], [-8.578, 5.387, 13.532], [-0.346, 8.49, 10.459], [-0.606, 5.111, 10.459], [-0.866, 1.733, 10.459], [2.772, 10.049, 10.459], [-3.205, 10.309, 10.459], [-3.465, 6.931, 10.459], [-3.725, 3.552, 10.459], [-0.087, 11.869, 10.459], [-6.064, 12.129, 10.459], [-6.324, 8.75, 10.459], [-6.584, 5.371, 10.459], [-2.946, 13.688, 10.459], [-9.183, 10.569, 10.459], [-9.443, 7.19, 10.459], [-9.703, 3.812, 10.459], [-1.213, 10.223, 8.793], [-1.473, 6.844, 8.793], [-1.733, 3.465, 8.793], [1.906, 11.782, 8.793], [-4.072, 12.042, 8.793], [-4.332, 8.663, 8.793], [-4.592, 5.285, 8.793], [-4.851, 1.906, 8.793], [-6.931, 13.861, 8.793], [-7.19, 10.482, 8.793], [-7.45, 7.104, 8.793], [-7.71, 3.725, 8.793], [1.646, 8.403, 8.793], [1.386, 5.025, 8.793], [-10.569, 5.544, 8.793], [-0.346, 8.49, 7.117], [-0.606, 5.111, 7.117], [-0.866, 1.733, 7.117], [2.772, 10.049, 7.117], [-3.205, 10.309, 7.117], [-3.465, 6.931, 7.117], [-3.725, 3.552, 7.117], [-0.087, 11.869, 7.117], [-6.064, 12.129, 7.117], [-6.324, 8.75, 7.117], [-6.584, 5.371, 7.117], [-2.946, 13.688, 7.117], [-9.183, 10.569, 7.117], [-9.443, 7.19, 7.117], [-9.703, 3.812, 7.117]]}}, {"contact_thickness": "2 layers", "contact_strains": [0.0227, -0.0098], "area_A2": 167.18, "weight": 0.578, "values": {"electron_barrier_eV": 0.637, "hole_barrier_eV": 2.357, "work_function_of_slab_underside_eV": 5.622, "work_function_of_bare_top_face_eV": 5.599, "vacuum_level_change_on_adding_sheet_eV": -0.055, "rigid_work_of_separation_J_per_m2": 0.226, "spacing_between_outer_planes_A": 3.409}, "largest_force_eV_per_A": 0.07, "structure_from_learned_potential": {"cell_A": [[3.898, 11.695, 0.0], [-11.695, 7.797, 0.0], [0.0, 0.0, 33.009]], "symbols": ["Bi", "Br", "Bi", "O", "O", "Br", "Bi", "Br", "Bi", "O", "O", "Br", "Bi", "Br", "Bi", "O", "O", "Br", "Bi", "Br", "Bi", "O", "O", "Br", "Bi", "Br", "Bi", "O", "O", "Br", "Bi", "Br", "Bi", "O", "O", "Br", "Bi", "Br", "Bi", "O", "O", "Br", "Bi", "Br", "Bi", "O", "O", "Br", "Bi", "Br", "Bi", "O", "O", "Br", "Bi", "Br", "Bi", "O", "O", "Br", "Bi", "Br", "Bi", "O", "O", "Br", "Se", "Se", "Se", "Se", "Se", "Se", "Se", "Se", "Se", "Se", "Se", "Se", "Se", "Se", "Se", "Se", "Ta", "Ta", "Ta", "Ta", "Ta", "Ta", "Ta", "Ta", "Ta", "Ta", "Ta", "Ta", "Ta", "Ta", "Ta", "Ta", "Se", "Se", "Se", "Se", "Se", "Se", "Se", "Se", "Se", "Se", "Se", "Se", "Se", "Se", "Se", "Se", "Se", "Se", "Se", "Se", "Se", "Se", "Se", "Se", "Se", "Se", "Se", "Se", "Se", "Se", "Se", "Se", "Ta", "Ta", "Ta", "Ta", "Ta", "Ta", "Ta", "Ta", "Ta", "Ta", "Ta", "Ta", "Ta", "Ta", "Ta", "Ta", "Se", "Se", "Se", "Se", "Se", "Se", "Se", "Se", "Se", "Se", "Se", "Se", "Se", "Se", "Se", "Se"], "positions_A": [[-9.154, 9.078, 24.396], [-7.204, 11.026, 26.004], [-7.211, 11.029, 21.888], [-9.155, 11.028, 23.143], [-7.207, 9.078, 23.134], [-9.181, 9.07, 20.282], [-9.154, 12.978, 24.398], [-7.204, 14.925, 26.006], [-7.212, 14.929, 21.89], [-9.154, 14.928, 23.144], [-7.208, 12.975, 23.137], [-9.175, 12.98, 20.273], [-9.154, 16.878, 24.399], [-7.205, 18.824, 26.008], [-7.211, 18.828, 21.893], [-9.155, 18.827, 23.144], [-7.208, 16.874, 23.14], [-9.16, 16.884, 20.264], [-5.255, 5.183, 24.389], [-3.31, 7.133, 26.001], [-3.309, 7.13, 21.886], [-5.257, 7.132, 23.13], [-3.306, 5.187, 23.134], [-5.252, 5.2, 20.262], [-5.256, 9.081, 24.389], [-3.308, 11.03, 25.999], [-3.31, 11.029, 21.884], [-5.257, 11.027, 23.131], [-3.306, 9.083, 23.132], [-5.258, 9.075, 20.258], [-5.256, 12.978, 24.39], [-3.308, 14.927, 25.999], [-3.31, 14.928, 21.884], [-5.258, 14.924, 23.134], [-3.308, 12.98, 23.131], [-5.268, 12.954, 20.265], [-5.256, 16.876, 24.392], [-3.307, 18.824, 26.001], [-3.311, 18.826, 21.886], [-5.258, 18.824, 23.139], [-3.308, 16.877, 23.132], [-5.276, 16.851, 20.276], [-1.357, 1.286, 24.399], [0.59, 3.232, 26.009], [0.588, 3.232, 21.894], [-1.358, 3.234, 23.142], [0.59, 1.282, 23.144], [-1.346, 1.287, 20.264], [-1.357, 5.185, 24.396], [0.589, 7.132, 26.008], [0.591, 7.128, 21.892], [-1.356, 7.133, 23.139], [0.592, 5.184, 23.144], [-1.335, 5.187, 20.27], [-1.356, 9.083, 24.392], [0.588, 11.032, 26.006], [0.592, 11.026, 21.89], [-1.357, 11.033, 23.134], [0.594, 9.085, 23.141], [-1.332, 9.096, 20.272], [-1.356, 12.98, 24.39], [0.588, 14.93, 26.004], [0.591, 14.925, 21.888], [-1.358, 14.931, 23.132], [0.593, 12.984, 23.137], [-1.343, 13.005, 20.269], [0.863, 10.217, 16.812], [0.629, 6.803, 16.824], [0.394, 3.386, 16.824], [0.157, -0.029, 16.81], [-2.07, 12.155, 16.764], [-2.322, 8.749, 16.77], [-2.565, 5.342, 16.781], [-2.802, 1.933, 16.796], [-4.96, 14.126, 16.751], [-5.211, 10.71, 16.755], [-5.463, 7.29, 16.76], [-5.715, 3.872, 16.763], [-7.878, 16.051, 16.787], [-8.118, 12.643, 16.767], [-8.362, 9.241, 16.752], [-8.608, 5.838, 16.747], [-1.136, 10.366, 15.139], [-1.372, 6.959, 15.154], [-1.615, 3.55, 15.165], [2.031, 11.84, 15.169], [-4.076, 12.335, 15.101], [-4.331, 8.918, 15.107], [-4.573, 5.5, 15.116], [-0.907, 13.779, 15.126], [-6.988, 14.277, 15.118], [-7.222, 10.867, 15.104], [-7.464, 7.459, 15.096], [-3.818, 15.746, 15.097], [1.773, 8.431, 15.168], [1.52, 5.021, 15.165], [-10.421, 9.406, 15.153], [-6.757, 17.689, 15.136], [0.889, 10.214, 13.505], [0.639, 6.805, 13.505], [0.388, 3.396, 13.502], [0.137, -0.014, 13.496], [-2.038, 12.149, 13.472], [-2.281, 8.739, 13.486], [-2.521, 5.332, 13.499], [-2.764, 1.926, 13.504], [-4.98, 14.118, 13.453], [-5.215, 10.703, 13.449], [-5.454, 7.285, 13.45], [-5.694, 3.868, 13.459], [-7.912, 16.067, 13.489], [-8.161, 12.657, 13.48], [-8.405, 9.247, 13.469], [-8.642, 5.835, 13.46], [-0.406, 8.609, 10.303], [-0.65, 5.198, 10.303], [-0.893, 1.787, 10.303], [2.761, 10.071, 10.303], [-3.33, 10.558, 10.303], [-3.574, 7.147, 10.303], [-3.817, 3.736, 10.303], [-0.162, 12.02, 10.303], [-6.254, 12.508, 10.303], [-6.497, 9.096, 10.303], [-6.741, 5.685, 10.303], [-3.086, 13.97, 10.303], [-9.178, 14.457, 10.303], [-9.421, 11.046, 10.303], [-9.665, 7.634, 10.303], [-6.01, 15.919, 10.303], [-1.3, 10.396, 8.66], [-1.543, 6.985, 8.66], [-1.787, 3.574, 8.66], [1.868, 11.858, 8.66], [-4.223, 12.345, 8.66], [-4.467, 8.934, 8.66], [-4.711, 5.523, 8.66], [-1.056, 13.807, 8.66], [-7.147, 14.294, 8.66], [-7.391, 10.883, 8.66], [-7.634, 7.472, 8.66], [-3.98, 15.756, 8.66], [1.624, 8.447, 8.66], [1.381, 5.036, 8.66], [-10.558, 9.421, 8.66], [-6.904, 17.706, 8.66], [-0.406, 8.609, 7.0], [-0.65, 5.198, 7.0], [-0.893, 1.787, 7.0], [2.761, 10.071, 7.0], [-3.33, 10.558, 7.0], [-3.574, 7.147, 7.0], [-3.817, 3.736, 7.0], [-0.162, 12.02, 7.0], [-6.254, 12.508, 7.0], [-6.497, 9.096, 7.0], [-6.741, 5.685, 7.0], [-3.086, 13.97, 7.0], [-9.178, 14.457, 7.0], [-9.421, 11.046, 7.0], [-9.665, 7.634, 7.0], [-6.01, 15.919, 7.0]]}, "structure_after_dft": {"cell_A": [[3.898, 11.695, 0.0], [-11.695, 7.797, 0.0], [0.0, 0.0, 33.009]], "symbols": ["Bi", "Br", "Bi", "O", "O", "Br", "Bi", "Br", "Bi", "O", "O", "Br", "Bi", "Br", "Bi", "O", "O", "Br", "Bi", "Br", "Bi", "O", "O", "Br", "Bi", "Br", "Bi", "O", "O", "Br", "Bi", "Br", "Bi", "O", "O", "Br", "Bi", "Br", "Bi", "O", "O", "Br", "Bi", "Br", "Bi", "O", "O", "Br", "Bi", "Br", "Bi", "O", "O", "Br", "Bi", "Br", "Bi", "O", "O", "Br", "Bi", "Br", "Bi", "O", "O", "Br", "Se", "Se", "Se", "Se", "Se", "Se", "Se", "Se", "Se", "Se", "Se", "Se", "Se", "Se", "Se", "Se", "Ta", "Ta", "Ta", "Ta", "Ta", "Ta", "Ta", "Ta", "Ta", "Ta", "Ta", "Ta", "Ta", "Ta", "Ta", "Ta", "Se", "Se", "Se", "Se", "Se", "Se", "Se", "Se", "Se", "Se", "Se", "Se", "Se", "Se", "Se", "Se", "Se", "Se", "Se", "Se", "Se", "Se", "Se", "Se", "Se", "Se", "Se", "Se", "Se", "Se", "Se", "Se", "Ta", "Ta", "Ta", "Ta", "Ta", "Ta", "Ta", "Ta", "Ta", "Ta", "Ta", "Ta", "Ta", "Ta", "Ta", "Ta", "Se", "Se", "Se", "Se", "Se", "Se", "Se", "Se", "Se", "Se", "Se", "Se", "Se", "Se", "Se", "Se"], "positions_A": [[-9.156, 9.081, 24.308], [-7.202, 11.027, 25.897], [-7.205, 11.033, 21.806], [-9.155, 11.03, 23.06], [-7.204, 9.079, 23.053], [-9.181, 9.069, 20.236], [-9.156, 12.979, 24.311], [-7.201, 14.925, 25.899], [-7.208, 14.934, 21.807], [-9.155, 14.93, 23.062], [-7.206, 12.976, 23.056], [-9.181, 12.984, 20.233], [-9.156, 16.878, 24.312], [-7.201, 18.825, 25.901], [-7.209, 18.833, 21.807], [-9.155, 18.829, 23.061], [-7.208, 16.874, 23.059], [-9.164, 16.885, 20.216], [-5.255, 5.182, 24.304], [-3.31, 7.136, 25.896], [-3.307, 7.129, 21.801], [-5.255, 7.133, 23.049], [-3.306, 5.188, 23.052], [-5.246, 5.202, 20.21], [-5.254, 9.081, 24.305], [-3.308, 11.033, 25.894], [-3.308, 11.031, 21.8], [-5.256, 11.029, 23.049], [-3.307, 9.084, 23.05], [-5.253, 9.078, 20.209], [-5.256, 12.981, 24.305], [-3.306, 14.929, 25.893], [-3.306, 14.929, 21.801], [-5.256, 14.925, 23.052], [-3.307, 12.98, 23.049], [-5.266, 12.956, 20.211], [-5.257, 16.879, 24.306], [-3.305, 18.825, 25.894], [-3.306, 18.829, 21.804], [-5.257, 18.825, 23.057], [-3.306, 16.877, 23.05], [-5.274, 16.851, 20.233], [-1.359, 1.286, 24.312], [0.593, 3.234, 25.902], [0.588, 3.236, 21.806], [-1.358, 3.235, 23.06], [0.588, 1.282, 23.062], [-1.349, 1.287, 20.212], [-1.358, 5.185, 24.309], [0.589, 7.135, 25.902], [0.592, 7.131, 21.804], [-1.358, 7.134, 23.057], [0.591, 5.184, 23.063], [-1.334, 5.186, 20.217], [-1.357, 9.083, 24.305], [0.586, 11.036, 25.901], [0.595, 11.026, 21.802], [-1.357, 11.034, 23.053], [0.593, 9.086, 23.06], [-1.328, 9.095, 20.225], [-1.355, 12.979, 24.304], [0.586, 14.934, 25.899], [0.593, 14.925, 21.8], [-1.357, 14.932, 23.05], [0.594, 12.986, 23.056], [-1.336, 13.005, 20.218], [0.792, 10.28, 16.861], [0.547, 6.812, 16.87], [0.326, 3.426, 16.866], [0.073, -0.003, 16.868], [-2.18, 12.168, 16.76], [-2.443, 8.78, 16.834], [-2.649, 5.369, 16.764], [-2.893, 1.961, 16.862], [-5.022, 14.194, 16.752], [-5.308, 10.72, 16.823], [-5.553, 7.333, 16.823], [-5.783, 3.877, 16.793], [-7.966, 16.06, 16.768], [-8.21, 12.653, 16.819], [-8.448, 9.267, 16.731], [-8.72, 5.882, 16.782], [-1.192, 10.3, 15.172], [-1.431, 7.085, 15.184], [-1.675, 3.513, 15.195], [2.001, 11.927, 15.2], [-4.258, 12.318, 15.125], [-4.422, 8.952, 15.132], [-4.729, 5.584, 15.142], [-0.968, 13.773, 15.153], [-7.061, 14.206, 15.132], [-7.262, 10.945, 15.115], [-7.512, 7.443, 15.11], [-3.84, 15.877, 15.111], [1.581, 8.48, 15.193], [1.465, 5.044, 15.186], [-10.543, 9.432, 15.171], [-6.867, 17.747, 15.151], [0.813, 10.28, 13.533], [0.55, 6.818, 13.527], [0.31, 3.44, 13.522], [0.042, 0.018, 13.497], [-2.144, 12.163, 13.536], [-2.398, 8.771, 13.49], [-2.606, 5.36, 13.584], [-2.856, 1.955, 13.512], [-5.036, 14.181, 13.493], [-5.301, 10.709, 13.434], [-5.53, 7.327, 13.442], [-5.753, 3.87, 13.484], [-8.005, 16.081, 13.555], [-8.262, 12.67, 13.469], [-8.492, 9.272, 13.522], [-8.753, 5.876, 13.462], [-0.406, 8.609, 10.396], [-0.65, 5.198, 10.396], [-0.893, 1.787, 10.396], [2.761, 10.071, 10.396], [-3.33, 10.558, 10.396], [-3.574, 7.147, 10.396], [-3.817, 3.736, 10.396], [-0.162, 12.02, 10.396], [-6.254, 12.508, 10.396], [-6.497, 9.096, 10.396], [-6.741, 5.685, 10.396], [-3.086, 13.97, 10.396], [-9.178, 14.457, 10.396], [-9.421, 11.046, 10.396], [-9.665, 7.634, 10.396], [-6.01, 15.919, 10.396], [-1.3, 10.396, 8.747], [-1.543, 6.985, 8.747], [-1.787, 3.574, 8.747], [1.868, 11.858, 8.747], [-4.223, 12.345, 8.747], [-4.467, 8.934, 8.747], [-4.711, 5.523, 8.747], [-1.056, 13.807, 8.747], [-7.147, 14.294, 8.747], [-7.391, 10.883, 8.747], [-7.634, 7.472, 8.747], [-3.98, 15.756, 8.747], [1.624, 8.447, 8.747], [1.381, 5.036, 8.747], [-10.558, 9.421, 8.747], [-6.904, 17.706, 8.747], [-0.406, 8.609, 7.088], [-0.65, 5.198, 7.088], [-0.893, 1.787, 7.088], [2.761, 10.071, 7.088], [-3.33, 10.558, 7.088], [-3.574, 7.147, 7.088], [-3.817, 3.736, 7.088], [-0.162, 12.02, 7.088], [-6.254, 12.508, 7.088], [-6.497, 9.096, 7.088], [-6.741, 5.685, 7.088], [-3.086, 13.97, 7.088], [-9.178, 14.457, 7.088], [-9.421, 11.046, 7.088], [-9.665, 7.634, 7.088], [-6.01, 15.919, 7.088]]}}], "notes_on_the_results": {"notes": ["in the first cell, the contact's top layer has distorted, by up to 0.12 Å, as in a charge density wave that fits this cell or by the sheet's pull, while the slab's bottom was held flat, so the barriers include any change that this makes in the contact", "in the second cell, the contact's top layer has distorted, by up to 0.14 Å, as in a charge density wave that fits this cell or by the sheet's pull, while the slab's bottom was held flat, so the barriers include any change that this makes in the contact"]}, "run_times": ["starting structure from the learned potential PET-MAD, 2 runs (150 to 162 atoms): 54 to 59 s each on 16 vCPUs (AMD EPYC).", "r²SCAN+rVV10 relaxation in our DFT code, 2 runs (150 to 162 atoms): 4,583 to 5,599 s each on 60 vCPUs (AMD EPYC, Intel Xeon).", "r²SCAN+rVV10 single point in our DFT code, 2 runs (150 to 162 atoms): 403 to 776 s each on 60 vCPUs (Intel Xeon).", "r²SCAN+rVV10 single points on the whole and its two parts in our DFT code, 2 runs (150 to 162 atoms): 466 to 624 s each on 60 vCPUs (AMD EPYC, Intel Xeon).", "single point in r²SCAN+rVV10, in our DFT code, 2 runs (90 to 96 atoms): 224 to 476 s each on 16 vCPUs (Intel Xeon).", "HSE06 run on the free sheet of BiOBr for its spin–orbit shifts, without the coupling, started from r²SCAN, in our DFT code (6 atoms): 557 s on 16 vCPUs (Intel Xeon).", "HSE06 run on the free sheet of BiOBr for its spin–orbit shifts, with the coupling, started from r²SCAN, in our DFT code (6 atoms): 3,389 s on 16 vCPUs (Intel Xeon)."]}